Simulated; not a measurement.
{"material": "ScPd₃ on ZnS(110)", "family": "metallic compounds on III–V and II–VI semiconductors", "design": {"semiconductor": "ZnS", "face": "(110)", "contact": "ScPd3"}, "name": "ScPd₃ on ZnS(110)", "semiconductor": "ZnS", "semiconductor_face": "(110)", "contact": "ScPd3", "contact_structure": "relaxed from COD 1523568", "contact_space_group": "Pm-3m", "spin": "none, so any magnetic order is left out", "terminating_element": null, "segregated_element": null, "method": "Periodic cells of alternating semiconductor and contact, each with two interfaces and its own orientation of the contact, which takes the strain. The learned potential PET-MAD chose each cell's endings and arrangement. Our DFT code then relaxed all but the semiconductor's middle in r²SCAN (PAW, 480 eV). A barrier joins r²SCAN's Fermi level to the bulk's HSE06 band edges through the electrostatic potential in that middle, with spin–orbit coupling in the valence edge. It and the interface energy are means of the cell's two interfaces. The interface energy is against the bulk semiconductor and the strained contact, whose strain energy is the learned potential's, at the chemical potentials given, which are in the middle of any range that is left free, and against the pure element for any added atoms. That with no reservoir has each cell at the potentials that favour it least, of those that the two crystals allow. A relaxation has settled once its forces are under 0.12 eV/Å and the next step promises under 0.03 eV, or once they are under 0.35 eV/Å and two steps have gained under 0.03 eV.", "check_against_measurements": {"summary": "This method failed its comparison with measurements on such contacts. Against 47 published barriers of cleanly laid contacts on III–V crystals, nearly all pure metals and two on an antimony-covered face, it was 0.30 eV off (root mean square), and 0.19 eV too low on average. The difference between two contacts on one crystal was 0.22 eV off, which is worse than the 0.17 eV of predicting none, though the difference between two semiconductors under one metal did beat that. These compounds, the ordered alloys and interface energies are unchecked. So these values are this method's, and aren't known to be a real contact's.", "properties": {}}, "notes": ["every interface is clean and at 0 K; the search lets the outer 3 to 4 Å of each crystal mix, which for a reactive metal can take up most or all of the contact, as that may be only 11 Å thick", "the search is short and can miss the lowest arrangement, and the barriers have no image lowering or band bending", "the k-mesh is shifted to leave out the zone's centre, so states at a band's very edge aren't sampled; a negative barrier means that the Fermi level lies in the band, and its size is rough", "VASP supplied the band edges' small steps from the k-mesh to the true extrema, and the spin–orbit shift", "the comparison with measurements above has no II–VI crystal; in a separate one, electron barriers on ZnS, ZnTe and CdTe were nearly 0.4 eV too low"], "caution": "Some of these results are doubtful; see the notes after them.", "electron_barrier_eV": 1.1, "hole_barrier_eV": 2.25, "hse06_band_gap_eV": 3.36, "interface_energy_J_per_m2": 0.13, "interface_energy_with_no_reservoir_J_per_m2": 2.07, "values_are": "means over the cells", "cells_without_a_result": 0, "barrier_standard_error_eV": 0.3, "barrier_standard_error_is": "from the difference between a cell's two interfaces", "chemical_potentials_against_the_elements_eV": {"Zn": -0.98, "S": -0.98, "Sc": -1.77, "Pd": -0.59}, "cells": [{"contact_face": "(110)", "contact_strains_percent": [-4.1, -4.1], "area_angstrom2": 41.1, "formula": "Pd25S29Sc12Zn24", "electron_barrier_eV": 1.06, "hole_barrier_eV": 2.3, "interface_energy_J_per_m2": -0.19, "rough_electron_barriers_at_the_semiconductors_upper_and_lower_faces_from_the_field_in_its_middle_eV": [1.57, 0.55], "k_mesh": [4, 4, 1], "largest_force_eV_per_angstrom": 0.047, "relaxation_settled": true, "thickest_mixed_layer_angstrom": 1.1, "contact_atoms": 37, "contact_atoms_over_3.6_angstrom_from_the_semiconductors": 24, "structure_from_the_learned_potential": {"lattice_angstrom": [[3.81, 5.388, 0.0], [-3.81, 5.388, 0.0], [-1.909, 0.912, 39.623]], "species": ["Sc", "Sc", "Pd", "Pd", "Pd", "Pd", "Pd", "Pd", "Pd", "Pd", "Sc", "Sc", "Sc", "Sc", "S", "S", "S", "S", "Zn", "Zn", "Zn", "Zn", "S", "S", "Zn", "Zn", "S", "S", "S", "S", "Zn", "Zn", "S", "S", "Zn", "Zn", "S", "S", "Zn", "Zn", "S", "S", "Zn", "Zn", "S", "S", "Zn", "Zn", "S", "S", "Zn", "Zn", "S", "S", "Zn", "Zn", "S", "S", "Zn", "Zn", "Zn", "Zn", "S", "S", "S", "S", "Sc", "Sc", "Pd", "S", "Pd", "Pd", "Pd", "Pd", "Pd", "Pd", "Sc", "Sc", "Pd", "Pd", "Pd", "Pd", "Sc", "Sc", "Pd", "Pd", "Pd", "Pd", "Pd", "Pd"], "cartesian_positions_angstrom": [[0.002, 9.809, -18.444], [0.004, 4.421, -18.436], [0.001, 1.73, -18.325], [0.001, 7.116, -18.325], [-1.905, 3.061, -16.877], [-1.905, 5.786, -16.865], [1.906, 3.063, -16.864], [1.907, 5.784, -16.852], [-0.01, 4.416, -15.495], [0.011, 9.804, -15.496], [0.006, 1.731, -15.257], [0.008, 7.119, -15.257], [1.907, 4.447, -13.723], [-1.904, 4.45, -13.701], [-1.899, 7.063, -13.43], [1.911, 7.058, -13.428], [0.002, 4.121, -11.564], [0.006, 9.51, -11.563], [-1.9, 8.052, -11.316], [1.91, 8.046, -11.314], [0.004, 10.753, -9.581], [0.001, 5.365, -9.582], [-1.902, 6.718, -9.489], [1.908, 6.713, -9.488], [1.908, 8.087, -7.584], [-1.902, 8.089, -7.585], [0.003, 9.435, -7.652], [0.001, 4.048, -7.654], [-1.904, 6.728, -5.719], [1.905, 6.727, -5.718], [-3.809, 5.38, -5.704], [0.0, 5.38, -5.704], [0.0, 9.429, -3.81], [0.0, 4.041, -3.81], [1.905, 2.694, -3.81], [1.905, 8.082, -3.81], [-1.905, 6.735, -1.905], [1.905, 6.735, -1.905], [0.0, 0.0, -1.905], [0.0, 5.388, -1.905], [0.0, 9.429, 0.0], [0.0, 4.041, 0.0], [-1.905, 8.082, 0.0], [-1.905, 2.694, 0.0], [-1.905, 6.735, 1.905], [1.905, 6.735, 1.905], [-3.81, 5.388, 1.905], [0.0, 5.388, 1.905], [0.0, 9.429, 3.81], [0.0, 4.041, 3.81], [1.905, 2.694, 3.81], [-1.905, 2.694, 3.81], [-1.904, 6.734, 5.717], [1.905, 6.76, 5.752], [-3.817, 5.402, 5.699], [0.009, 5.401, 5.699], [-0.018, 9.428, 7.593], [0.017, 4.04, 7.594], [-1.905, 8.067, 7.631], [1.904, 8.101, 7.683], [-0.052, 10.828, 9.428], [0.056, 5.44, 9.43], [-1.904, 6.68, 9.524], [1.906, 6.832, 9.683], [-0.128, 9.303, 11.225], [0.125, 3.915, 11.228], [-1.904, 7.775, 11.854], [1.904, 8.124, 12.112], [1.905, 5.44, 12.403], [-1.908, 5.56, 13.018], [0.027, 3.998, 13.865], [-0.029, 9.386, 13.864], [0.019, 6.735, 13.893], [-0.022, 1.349, 13.896], [1.902, 8.027, 15.305], [-1.905, 8.034, 15.356], [1.904, 5.347, 15.365], [-1.906, 5.336, 15.534], [0.018, 6.699, 16.857], [-0.024, 1.311, 16.857], [0.005, 3.988, 16.826], [-0.01, 9.377, 16.828], [1.904, 8.034, 18.308], [-1.906, 8.031, 18.3], [-1.907, 5.34, 18.332], [1.902, 5.337, 18.318], [-0.002, 3.978, 19.782], [-0.005, 9.366, 19.78], [-0.004, 1.301, 19.793], [-0.002, 6.689, 19.795]]}, "structure_relaxed_in_r2scan": {"lattice_angstrom": [[3.81, 5.388, 0.0], [-3.81, 5.388, 0.0], [-1.912, 0.897, 39.629]], "species": ["Sc", "Sc", "Pd", "Pd", "Pd", "Pd", "Pd", "Pd", "Pd", "Pd", "Sc", "Sc", "Sc", "Sc", "S", "S", "S", "S", "Zn", "Zn", "Zn", "Zn", "S", "S", "Zn", "Zn", "S", "S", "S", "S", "Zn", "Zn", "S", "S", "Zn", "Zn", "S", "S", "Zn", "Zn", "S", "S", "Zn", "Zn", "S", "S", "Zn", "Zn", "S", "S", "Zn", "Zn", "S", "S", "Zn", "Zn", "S", "S", "Zn", "Zn", "Zn", "Zn", "S", "S", "S", "S", "Sc", "Sc", "Pd", "S", "Pd", "Pd", "Pd", "Pd", "Pd", "Pd", "Sc", "Sc", "Pd", "Pd", "Pd", "Pd", "Sc", "Sc", "Pd", "Pd", "Pd", "Pd", "Pd", "Pd"], "cartesian_positions_angstrom": [[0.004, 9.824, -18.456], [0.005, 4.43, -18.443], [0.004, 1.74, -18.346], [0.004, 7.129, -18.347], [-1.903, 3.077, -16.888], [-1.901, 5.79, -16.885], [1.911, 3.078, -16.883], [1.909, 5.789, -16.88], [0.0, 4.426, -15.495], [0.008, 9.812, -15.499], [0.005, 1.735, -15.318], [0.006, 7.124, -15.304], [1.909, 4.453, -13.684], [-1.902, 4.454, -13.674], [-1.902, 7.063, -13.408], [1.911, 7.061, -13.408], [0.004, 4.109, -11.538], [0.005, 9.496, -11.538], [-1.9, 8.019, -11.314], [1.91, 8.015, -11.312], [0.004, 10.746, -9.582], [0.003, 5.358, -9.583], [-1.901, 6.71, -9.467], [1.908, 6.708, -9.465], [1.908, 8.09, -7.584], [-1.902, 8.09, -7.585], [0.003, 9.432, -7.638], [0.002, 4.044, -7.638], [-1.904, 6.73, -5.708], [1.906, 6.73, -5.707], [-3.808, 5.38, -5.716], [0.001, 5.38, -5.716], [0.0, 9.429, -3.81], [0.0, 4.041, -3.81], [1.905, 2.694, -3.81], [1.905, 8.082, -3.81], [-1.905, 6.735, -1.905], [1.905, 6.735, -1.905], [0.0, 0.0, -1.905], [0.0, 5.388, -1.905], [0.0, 9.429, 0.0], [0.0, 4.041, 0.0], [-1.905, 8.082, 0.0], [-1.905, 2.694, 0.0], [-1.905, 6.735, 1.905], [1.905, 6.735, 1.905], [-3.81, 5.388, 1.905], [0.0, 5.388, 1.905], [0.0, 9.429, 3.81], [0.0, 4.041, 3.81], [1.905, 2.694, 3.81], [-1.905, 2.694, 3.81], [-1.905, 6.736, 5.717], [1.905, 6.758, 5.735], [-3.818, 5.398, 5.713], [0.008, 5.398, 5.713], [-0.018, 9.424, 7.593], [0.016, 4.036, 7.594], [-1.906, 8.059, 7.663], [1.904, 8.097, 7.689], [-0.055, 10.819, 9.456], [0.053, 5.432, 9.456], [-1.906, 6.673, 9.549], [1.904, 6.824, 9.646], [-0.148, 9.279, 11.228], [0.144, 3.891, 11.229], [-1.907, 7.743, 11.913], [1.903, 8.094, 12.138], [1.902, 5.414, 12.409], [-1.908, 5.505, 13.028], [-0.015, 4.052, 13.841], [0.008, 9.44, 13.84], [0.021, 6.77, 13.874], [-0.027, 1.382, 13.874], [1.902, 8.032, 15.298], [-1.908, 8.074, 15.293], [1.902, 5.363, 15.349], [-1.908, 5.359, 15.56], [0.011, 6.709, 16.837], [-0.017, 1.321, 16.838], [0.013, 3.992, 16.792], [-0.019, 9.38, 16.793], [1.902, 8.036, 18.304], [-1.908, 8.044, 18.294], [-1.907, 5.332, 18.315], [1.901, 5.338, 18.298], [-0.002, 3.978, 19.769], [-0.005, 9.366, 19.768], [-0.0, 1.297, 19.774], [-0.006, 6.686, 19.776]]}}, {"contact_face": "(100)", "contact_strains_percent": [1.7, -4.1], "area_angstrom2": 61.6, "formula": "Pd38S39Sc17Zn34", "electron_barrier_eV": 1.15, "hole_barrier_eV": 2.21, "interface_energy_J_per_m2": 0.45, "rough_electron_barriers_at_the_semiconductors_upper_and_lower_faces_from_the_field_in_its_middle_eV": [0.83, 1.46], "k_mesh": [6, 2, 1], "largest_force_eV_per_angstrom": 0.073, "relaxation_settled": true, "thickest_mixed_layer_angstrom": 0.6, "contact_atoms": 55, "contact_atoms_over_3.6_angstrom_from_the_semiconductors": 38, "structure_from_the_learned_potential": {"lattice_angstrom": [[0.0, 5.388, 0.0], [-11.43, 0.0, 0.0], [-4.282, -2.536, 38.061]], "species": ["Pd", "Pd", "Pd", "Pd", "Pd", "Pd", "Pd", "Pd", "Sc", "Pd", "Pd", "Sc", "Sc", "Sc", "S", "S", "S", "S", "S", "S", "Zn", "Zn", "Zn", "Zn", "Zn", "Zn", "S", "S", "S", "S", "S", "S", "Zn", "Zn", "Zn", "S", "S", "S", "Zn", "Zn", "Zn", "S", "S", "S", "Zn", "Zn", "Zn", "S", "S", "S", "Zn", "Zn", "Zn", "S", "S", "S", "Zn", "Zn", "Zn", "S", "S", "S", "Zn", "Zn", "Zn", "S", "S", "S", "Zn", "Zn", "Zn", "S", "S", "S", "Zn", "Zn", "Zn", "Zn", "S", "S", "Zn", "S", "Zn", "Sc", "S", "Zn", "S", "S", "Sc", "Sc", "Pd", "Pd", "Pd", "Pd", "Sc", "Sc", "Pd", "Pd", "Pd", "Pd", "Pd", "Pd", "Pd", "Pd", "Sc", "Sc", "Sc", "Sc", "Pd", "Pd", "Pd", "Pd", "Pd", "Pd", "Pd", "Pd", "Pd", "Pd", "Pd", "Pd", "Sc", "Sc", "Sc", "Sc", "Pd", "Pd", "Pd", "Pd"], "cartesian_positions_angstrom": [[-2.373, 4.338, -14.462], [-5.238, 4.337, -14.454], [-10.926, 4.368, -14.347], [-8.101, 4.364, -14.339], [-2.363, 1.7, -14.383], [-5.249, 1.697, -14.38], [-10.92, 1.713, -14.295], [-8.114, 1.707, -14.293], [-3.803, 0.21, -12.683], [-1.033, 0.32, -12.507], [-6.569, 0.322, -12.486], [-9.521, 0.478, -12.201], [-5.918, 2.849, -11.994], [-1.681, 2.839, -11.988], [-7.916, 4.074, -11.336], [-11.135, 4.088, -11.321], [-3.8, 3.795, -11.008], [-5.731, 1.406, -9.658], [-9.521, 1.388, -9.66], [-1.884, 1.409, -9.651], [-7.631, 5.443, -9.421], [-11.412, 5.448, -9.406], [-3.805, 5.497, -9.326], [-9.523, 2.7, -7.7], [-5.707, 2.694, -7.669], [-1.913, 2.696, -7.665], [-7.611, 4.03, -7.599], [-0.006, 4.029, -7.593], [-3.81, 4.057, -7.543], [-1.898, 1.361, -5.739], [-9.523, 1.365, -5.757], [-5.72, 1.362, -5.74], [-11.422, 0.008, -5.701], [-7.624, 0.007, -5.704], [-3.809, 0.034, -5.663], [-11.43, 4.041, -3.81], [-7.62, 4.041, -3.81], [-3.81, 4.041, -3.81], [-9.525, 2.694, -3.81], [-5.715, 2.694, -3.81], [-1.905, 2.694, -3.81], [-9.525, 1.347, -1.905], [-5.715, 1.347, -1.905], [-1.905, 1.347, -1.905], [-7.62, 0.0, -1.905], [-3.81, 0.0, -1.905], [-11.43, 0.0, -1.905], [-7.62, 4.041, 0.0], [-3.81, 4.041, 0.0], [-11.43, 4.041, 0.0], [-5.715, 2.694, 0.0], [-1.905, 2.694, 0.0], [-9.525, 2.694, 0.0], [-5.715, 1.347, 1.905], [-1.905, 1.347, 1.905], [-9.525, 1.347, 1.905], [-3.81, 0.0, 1.905], [-11.43, 0.0, 1.905], [-7.62, 0.0, 1.905], [-3.81, 4.041, 3.81], [-11.43, 4.041, 3.81], [-7.62, 4.041, 3.81], [-1.905, 2.694, 3.81], [-9.525, 2.694, 3.81], [-5.715, 2.694, 3.81], [-1.882, 1.333, 5.708], [-9.525, 1.363, 5.751], [-5.737, 1.33, 5.708], [-11.412, -0.021, 5.73], [-7.641, -0.021, 5.729], [-3.806, 0.03, 5.66], [-3.798, 3.965, 7.495], [-7.613, 4.059, 7.7], [-0.015, 4.067, 7.701], [-5.742, 2.684, 7.58], [-9.538, 2.729, 7.646], [-1.86, 2.659, 7.602], [-3.789, 5.321, 9.267], [-9.546, 1.302, 9.501], [-5.639, 1.404, 9.521], [-7.57, 5.418, 9.605], [-1.963, 1.398, 9.557], [-0.064, 5.357, 9.663], [-3.835, 1.986, 11.207], [-3.842, 4.514, 11.595], [-9.486, 1.996, 11.66], [-0.308, 4.294, 11.731], [-7.412, 4.617, 11.764], [-5.533, 5.547, 13.406], [-2.121, 3.53, 13.457], [-2.715, 0.898, 13.48], [-8.358, 0.622, 13.525], [-10.704, 3.056, 13.554], [-4.96, 2.812, 13.557], [-11.12, 0.438, 13.667], [-7.93, 3.217, 13.76], [-3.793, 4.538, 15.503], [-0.989, 1.884, 15.53], [-6.622, 1.776, 15.569], [-0.952, 4.566, 15.566], [-6.617, 4.498, 15.586], [-9.514, 4.534, 15.622], [-9.525, 1.83, 15.654], [-3.8, 1.833, 15.745], [-10.929, 0.512, 17.652], [-8.105, 3.149, 17.637], [-5.177, 0.495, 17.677], [-2.406, 3.173, 17.631], [-10.994, 3.197, 17.608], [-8.045, 0.469, 17.624], [-5.252, 3.208, 17.631], [-2.33, 0.464, 17.617], [-9.524, 1.831, 19.636], [-6.65, 4.52, 19.652], [-3.777, 1.844, 19.644], [-0.957, 4.531, 19.65], [-0.959, 1.845, 19.645], [-9.525, 4.52, 19.628], [-6.647, 1.831, 19.652], [-3.773, 4.531, 19.655], [-10.997, 0.488, 21.598], [-8.082, 3.164, 21.624], [-5.18, 0.49, 21.6], [-2.361, 3.183, 21.778], [-10.962, 3.194, 21.672], [-8.097, 0.448, 21.644], [-5.199, 3.197, 21.676], [-2.37, 0.49, 21.709]]}, "structure_relaxed_in_r2scan": {"lattice_angstrom": [[0.0, 5.388, 0.0], [-11.43, 0.0, 0.0], [-4.285, -2.535, 38.02]], "species": ["Pd", "Pd", "Pd", "Pd", "Pd", "Pd", "Pd", "Pd", "Sc", "Pd", "Pd", "Sc", "Sc", "Sc", "S", "S", "S", "S", "S", "S", "Zn", "Zn", "Zn", "Zn", "Zn", "Zn", "S", "S", "S", "S", "S", "S", "Zn", "Zn", "Zn", "S", "S", "S", "Zn", "Zn", "Zn", "S", "S", "S", "Zn", "Zn", "Zn", "S", "S", "S", "Zn", "Zn", "Zn", "S", "S", "S", "Zn", "Zn", "Zn", "S", "S", "S", "Zn", "Zn", "Zn", "S", "S", "S", "Zn", "Zn", "Zn", "S", "S", "S", "Zn", "Zn", "Zn", "Zn", "S", "S", "Zn", "S", "Zn", "Sc", "S", "Zn", "S", "S", "Sc", "Sc", "Pd", "Pd", "Pd", "Pd", "Sc", "Sc", "Pd", "Pd", "Pd", "Pd", "Pd", "Pd", "Pd", "Pd", "Sc", "Sc", "Sc", "Sc", "Pd", "Pd", "Pd", "Pd", "Pd", "Pd", "Pd", "Pd", "Pd", "Pd", "Pd", "Pd", "Sc", "Sc", "Sc", "Sc", "Pd", "Pd", "Pd", "Pd"], "cartesian_positions_angstrom": [[-2.385, 4.338, -14.434], [-5.226, 4.337, -14.433], [-10.934, 4.376, -14.313], [-8.1, 4.374, -14.316], [-2.375, 1.696, -14.346], [-5.23, 1.696, -14.35], [-10.925, 1.722, -14.262], [-8.114, 1.719, -14.266], [-3.804, 0.202, -12.672], [-1.033, 0.297, -12.46], [-6.575, 0.3, -12.467], [-9.517, 0.426, -12.264], [-5.908, 2.867, -12.044], [-1.697, 2.866, -12.042], [-7.907, 4.064, -11.312], [-11.124, 4.06, -11.314], [-3.803, 3.786, -10.982], [-5.725, 1.398, -9.641], [-9.518, 1.386, -9.654], [-1.882, 1.397, -9.641], [-7.625, 5.446, -9.436], [-11.411, 5.446, -9.438], [-3.804, 5.492, -9.333], [-9.521, 2.7, -7.716], [-5.706, 2.699, -7.684], [-1.907, 2.699, -7.684], [-7.612, 4.037, -7.597], [-0.001, 4.037, -7.598], [-3.806, 4.054, -7.531], [-1.897, 1.366, -5.732], [-9.523, 1.369, -5.747], [-5.719, 1.366, -5.731], [-11.421, 0.012, -5.715], [-7.625, 0.012, -5.715], [-3.808, 0.038, -5.674], [-11.43, 4.041, -3.81], [-7.62, 4.041, -3.81], [-3.81, 4.041, -3.81], [-9.525, 2.694, -3.81], [-5.715, 2.694, -3.81], [-1.905, 2.694, -3.81], [-9.525, 1.347, -1.905], [-5.715, 1.347, -1.905], [-1.905, 1.347, -1.905], [-7.62, 0.0, -1.905], [-3.81, 0.0, -1.905], [-11.43, 0.0, -1.905], [-7.62, 4.041, 0.0], [-3.81, 4.041, 0.0], [-11.43, 4.041, 0.0], [-5.715, 2.694, 0.0], [-1.905, 2.694, 0.0], [-9.525, 2.694, 0.0], [-5.715, 1.347, 1.905], [-1.905, 1.347, 1.905], [-9.525, 1.347, 1.905], [-3.81, 0.0, 1.905], [-11.43, 0.0, 1.905], [-7.62, 0.0, 1.905], [-3.81, 4.041, 3.81], [-11.43, 4.041, 3.81], [-7.62, 4.041, 3.81], [-1.905, 2.694, 3.81], [-9.525, 2.694, 3.81], [-5.715, 2.694, 3.81], [-1.886, 1.335, 5.702], [-9.527, 1.365, 5.742], [-5.734, 1.334, 5.703], [-11.412, -0.019, 5.741], [-7.642, -0.019, 5.741], [-3.809, 0.032, 5.672], [-3.802, 3.968, 7.502], [-7.616, 4.06, 7.692], [-0.014, 4.066, 7.694], [-5.748, 2.682, 7.597], [-9.536, 2.726, 7.66], [-1.862, 2.662, 7.61], [-3.795, 5.32, 9.28], [-9.546, 1.294, 9.502], [-5.648, 1.391, 9.511], [-7.573, 5.398, 9.636], [-1.97, 1.401, 9.54], [-0.074, 5.352, 9.684], [-3.843, 2.036, 11.202], [-3.844, 4.555, 11.593], [-9.457, 1.996, 11.665], [-0.331, 4.329, 11.74], [-7.392, 4.551, 11.767], [-5.528, 5.573, 13.487], [-2.122, 3.517, 13.513], [-2.731, 0.876, 13.439], [-8.335, 0.579, 13.495], [-10.715, 3.084, 13.52], [-4.971, 2.844, 13.537], [-11.099, 0.451, 13.702], [-7.95, 3.203, 13.798], [-3.796, 4.539, 15.489], [-1.001, 1.877, 15.497], [-6.62, 1.773, 15.558], [-0.943, 4.561, 15.584], [-6.639, 4.496, 15.612], [-9.521, 4.53, 15.619], [-9.532, 1.826, 15.607], [-3.797, 1.836, 15.704], [-10.93, 0.509, 17.653], [-8.115, 3.161, 17.655], [-5.191, 0.497, 17.672], [-2.402, 3.173, 17.638], [-10.992, 3.176, 17.591], [-8.062, 0.491, 17.61], [-5.234, 3.198, 17.619], [-2.347, 0.471, 17.612], [-9.53, 1.836, 19.637], [-6.648, 4.522, 19.632], [-3.783, 1.84, 19.647], [-0.959, 4.526, 19.64], [-0.962, 1.839, 19.64], [-9.535, 4.524, 19.615], [-6.646, 1.834, 19.644], [-3.781, 4.529, 19.654], [-10.975, 0.493, 21.56], [-8.089, 3.176, 21.58], [-5.209, 0.493, 21.57], [-2.368, 3.18, 21.712], [-10.964, 3.2, 21.676], [-8.093, 0.448, 21.638], [-5.208, 3.198, 21.681], [-2.372, 0.487, 21.715]]}}], "notes_on_the_results": {"notes": ["in cells 1 and 2 the two interfaces together are rich in the semiconductor's anions, as the search could choose among a face's endings and add atoms; a real contact with fewer to draw on could have another barrier", "a negative interface energy may mean that the two crystals gain by reacting, or may come from where a free chemical potential was put in its range. The barrier is that of the arrangements found, and another search could give a different one", "the search could add or remove atoms at the chemical potentials given, as if from a reservoir, and the interface energy includes what that gained; had the two crystals been their only source, with pure elements left over, the same cells would give 2.07 J/m², or less if those elements reacted in turn", "the calculated gap is 0.2 to 0.4 eV narrower than the measured one"]}, "run_times": ["structure search with the learned potential PET-MAD, 3 runs (90 to 131 atoms): 348 to 842 s each on 16 vCPUs (AMD EPYC, Intel Xeon).", "r²SCAN relaxation in our DFT code, 2 runs (90 to 128 atoms): 69 to 516 s each on 16 vCPUs (Intel Xeon).", "r²SCAN single point in our DFT code (90 atoms): 178 s on 16 vCPUs (AMD EPYC).", "r²SCAN single point in our DFT code (128 atoms): 128 s on 16 vCPUs (Intel Xeon)."]}